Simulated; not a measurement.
{"formula": "Ti3S4", "space_group": "Cmmm", "property": "magnetic ground state among collinear orders", "method": {"name": "r²SCAN", "program": "dft", "known_error": "On metals with no moment on V to Ni or in an f shell in our tests, it told rightly whether a magnet has a net moment or is an antiferromagnet in 4 of 7, gave moments to 7 of 18 that have no magnetic order, and made weak magnets' moments several times too large. Its competing phases and elements may have used any of our builds. Put on one zero, their energies agreed within 0.13 meV per atom in nine of ten, but about one magnetic run in fifty ended in another state."}, "notes": ["The moments are spins alone, and a site's is that within a sphere whose radius is about 0.4 of its atom's shortest bond.", "A label such as Ti1 counts that element's sites, in the structure's order.", "The polarisation is averaged over about 0.1 eV.", "Without a U, r²SCAN can turn an insulating sulfide or selenide with moments into a metal, as r²SCAN did GaV₄S₈ in our tests, though most such metals had no gap in HSE06 either.", "r²SCAN can give a metal moments that are too large, or that the real one lacks, and can choose the wrong order."], "caution": "Some of these results are doubtful; see the notes after them.", "structure": {"cell": {"a": 7.068, "b": 9.735, "c": 3.482}, "sites": [["Ti", "2a", 0, 0, 0], ["Ti", "4f", 0.25, 0.25, 0.5], ["S", "4h", 0.2469, 0, 0.5], ["S", "4i", 0, 0.2558, 0]], "relaxed_in": "r²SCAN", "starting_structure": "a calculated one from the Alexandria database"}, "values": {"magnetic_order": "ferrimagnetic", "kind_of_order_is_decided_in_this_method": false, "net_moment_μB_per_formula_unit": 0.02, "magnetisation_T": 0.002, "site_moments_μB": {"Ti1": [0.38, -0.38], "Ti2": [0.65, -0.65]}, "spin_polarisation_at_fermi_level_percent": 0, "list_of_orders": [{"order": "the ground state's order (spins opposed in half of the Ti1–Ti2 pairs at 3.46 Å, none of the Ti1–Ti1 pairs at 3.47 Å, all of the Ti2–Ti2 pairs at 4.84 Å, all at 4.94 Å and half of the Ti1–Ti1 pairs at 5.98 Å)", "energy_meV_per_magnetic_atom": -5.1}, {"order": "parallel spins (0.4 μB on only 1/3 of the Ti)", "energy_meV_per_magnetic_atom": 0}, {"order": "spins opposed in none of the Ti1–Ti1 pairs at 3.47 Å and all at 5.98 Å (0.4 μB on only 1/3 of the Ti)", "energy_meV_per_magnetic_atom": 2.6}]}, "ground_state": {"method": "r²SCAN", "program": "dft", "energy_above_hull_meV_per_atom": 75}, "notes_on_the_results": {"notes": ["By their coarse meshes of k-points, the list's energies can be several meV off.", "The crystal lies 75 meV per atom above another structure of this formula, one built by analogy with a form of Ti₃Se₄, in space group P6_3/m.", "The magnetic order is undecided, since the lowest states are too close to rank with confidence. One of them has a net moment of 0.4 μB per formula unit, and the values are for another. Its opposed Ti moments are equal, as in an antiferromagnet, and it counts as ferrimagnetic only because the cell that was calculated lacks the symmetry that relates their sites in the structure that is given. Spins are opposed in half of the Ti1–Ti2 pairs at 3.48 Å and in none of the Ti1–Ti1 pairs at 3.48 Å. The pairs that S bridges at over 140° are Ti–S–Ti at 4.87 Å (179°) and 4.96 Å (177°), all opposed.", "This is the lowest state found from ten collinear starts. The list's distances and energies, per Ti, are from rougher runs with fewer k-points, on the structure relaxed from parallel spins. With the two compared states relaxed and with the full k-points, this state lies 9.5 meV per Ti below parallel spins. The list leaves out further states, from +3.3 up.", "In its magnetic order, a distortion shifts atoms by up to 0.03 Å, which is averaged out in the structure that is given. Before that averaging, half of Ti2 has 6 S (2 at 2.43 and 4 at 2.48 Å) and half has 6 S at 2.41 to 2.49 Å."]}}